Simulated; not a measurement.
{"what": "One He atom of 25 eV hits bare W(100), along the normal, as an ion from a plasma would", "aimed_at": "point 7 of an evenly scattered sequence", "series": "Other records change one of the energy, the projectile, the angle, the aim and the surface.", "method": "Born–Oppenheimer dynamics on r²SCAN forces from plane-wave PAW DFT in VASP, at a cutoff of 400 eV, with the PAW files W_sv_GW and He_GW, one k-point off Γ, Gaussian smearing of 0.2 eV and no dipole correction. Our script moved the atoms by velocity Verlet, with a varying time step. The slab was relaxed in r²SCAN, to forces of 0.04 eV/Å, and starts at rest, with no thermal or zero-point motion. The He arrives as a neutral atom with 25 eV far from the surface, and stands for an ion that has been neutralised on its way in. The atoms at the slab's back are on weak springs, with friction and a mass of at least 16 daltons, so that they take up the shock as a deep solid would. Atoms over 3.6 Å to the side of the first contact have a weaker friction, which takes up what would have spread sideways, unless the projectile has touched them or they're off their sites. Spin-polarised states are tried as atoms come loose, but only for H and for those with two or more unpaired electrons when free, and not always for fast ones, which can be taken out from 1 Å beyond a bond's length. If a trial's state is lower, and the atom or group that gains the moment is loose, that gets the difference back as motion, having been pulled back by too high a state. Otherwise the difference is lost. Whatever comes clear of the slab is taken out of the cell, and its energy is corrected for the rest of its way by calculating it and the slab apart. The run ends 60 fs after the last atom had 1 eV or was on its way out, or at a limit of time or steps. It goes on for up to 510 fs after the hardest collision while a halogen, or a projectile heavier than He, is driven in and most of the energy is potential, since it may then rebound. If a bond has changed, an atom other than H is over 2 Å from its place, or the slab has gained or lost an atom, it's then relaxed with its back held, which is a sudden quench.", "surface": "The slab was cut from the bulk crystal, with 7 atomic layers. The lowest 2 are held at the bulk's places. The cell is narrower than the usual one, in which the electrons converged too slowly. That should matter little, since He of this energy hardly moves W. For this impact it was thickened by 1.6 Å of its crystal. The cell is W₆₄, over 80 Å², and 11.1 Å thick. Here only 8 atoms count as its back, and the rest are free. In r²SCAN its top layer relaxed into the c(2×2) zigzag, with its atoms 0.28 Å to either side of their ideal places.", "known_errors": "This is one trajectory, and no yield or mean. The first collision changes smoothly with the aim and the energy, but what leaves and what damage stays can change wholly with a shift of a few tenths of an Å, as a real surface's vibrations would bring. The surface is undamaged, where one under a plasma is soon disordered. The electrons stay in their ground state, so an ion's neutralisation energy and any heating of the electrons are left out. Along the part of its path that lies no more than 1 Å outside the slab, Lindhard and Scharff's formula puts the projectile's loss to them at 1.2 eV (5% of its energy), which is only a rough guide for so slow an atom. The usual cells' sizes and frictions were tested with the learned potential NEP89 and a ZBL repulsion, on 780 impacts of Ar at 25 to 75 eV on 13 surfaces, against cells of about 800 to 1,500 atoms, which for the amorphous ones were wider but no deeper. The projectile's fate was the same in 97%, and the energy that it kept differed by a mean 0.4% of the impact's. Where either cell lost an atom off its top, both lost as many in about 70%. The counts of broken bonds differed by 28% of their mean. In r²SCAN this method passed our check against measured scattering and trapping of noble gases on Pt and W, which doesn't test damage or sputtering. For Xe of 4 to 14 eV on Pt(111), the 89 of 96 trajectories that left at the measured angles lost a mean 47% of their energy, against 53% measured at 800 K (Rettner, Barker and Bethune, Phys. Rev. Lett. 67, 2183 (1991), read off a later replot). Their mean error was 11% of the loss, and 34% of its larger changes, of which 94% had the right sign. That met the mark that we had set beforehand. Of He atoms of 8, 15 and 25 eV on W(100), in a narrower cell of 64 atoms with the c(2×2) reconstruction, 0 of 32, 4 of 32, 9 of 32 weren't reflected, which a thin slab and a short run overstate, against 1%, 6%, 20% measured (van Gorkum and Kornelsen, Radiat. Eff. 52, 25 (1980)). That met the mark that we had set beforehand.", "depths": "Depths count down from the host's top, which is the highest atom of its own elements in the slab at rest, outside any loose molecule, and are negative above that. Bonds are judged by distance.", "first_atoms_near_the_line_of_flight_in_r²SCAN": [{"atom": "W", "depth_Å": 0.0, "off_the_line_by_Å": 1.27, "bonded_to": "9 W", "its_shortest_bond_Å": 2.49, "Bader_charge_e": -0.11}, {"atom": "W", "depth_Å": 1.5, "off_the_line_by_Å": 1.01, "bonded_to": "13 W", "its_shortest_bond_Å": 2.49, "Bader_charge_e": 0.07}, {"atom": "W", "depth_Å": 3.1, "off_the_line_by_Å": 1.28, "bonded_to": "14 W", "its_shortest_bond_Å": 2.71, "Bader_charge_e": 0.02}, {"atom": "W", "depth_Å": 4.66, "off_the_line_by_Å": 0.99, "bonded_to": "14 W", "its_shortest_bond_Å": 2.72, "Bader_charge_e": 0.03}], "outcome_in_r²SCAN": "The He is reflected, and keeps 21.46 eV (85.8% of its energy). Nothing else leaves within 109 fs. No bond is left broken or new.", "the_trajectory_in_r²SCAN": {"fs": 109, "steps": 97, "the_projectile's_greatest_depth_Å": 0.69, "its_closest_approaches_Å": {"W": 1.02}, "what_came_clear": [{"what": "He", "through": "the top", "clear_after_fs": 33, "kinetic_energy_far_away_eV": 21.46, "degrees_from_the_normal": 39, "turned_by_degrees": 141, "cost_of_the_rest_of_its_way_when_taken_out_eV": -0.02}], "greatest_kinetic_energy_of_one_of_the_slab's_atoms_eV": {"W": {"in_the_trajectory": 1.91, "from_a_head-on_collision_of_two_free_atoms": 2.09}}, "where_the_energy_is_at_the_end_eV": {"the_motion_of_all_that_left": 21.46, "the_motion_of_all_that_stayed": 1.59, "potential_energy": 1.84, "taken_up_by_friction": 0.21, "lost_by_the_total's_error": -0.11}, "some_steps": {"columns": ["fs", "the projectile's depth, Å", "its kinetic energy, eV", "its nearest atom, Å", "the slab's kinetic energy, eV", "the potential energy, eV"], "rows": [[0.4, -3.27, 24.96, "W 3.51", 0.0, 0.04], [2.2, -2.62, 24.84, "W 2.91", 0.0, 0.15], [4.1, -1.97, 24.55, "W 2.35", 0.0, 0.45], [6.0, -1.32, 23.76, "W 1.83", 0.0, 1.24], [8.0, -0.68, 20.71, "W 1.45", 0.0, 4.29], [10.1, -0.04, 17.9, "W 1.39", 0.05, 7.05], [12.4, 0.55, 9.78, "W 1.15", 0.18, 14.91], [13.7, 0.69, 0.62, "W 1.02", 0.74, 23.83], [19.0, -0.17, 11.25, "W 1.20", 3.08, 10.82], [23.5, -1.18, 20.31, "W 2.39", 3.39, 1.46], [27.6, -2.19, 21.21, "W 2.84", 3.18, 0.74], [31.7, -3.21, 21.42, "W 3.66", 2.9, 0.81], [73.3, null, null, null, 1.13, 2.47]]}}, "the_hardest_collision": {"about": "The step with the greatest force on the projectile, before anything had left. Its potential energy counts from the slab at rest and the projectile far away, and is a single point in each method on r²SCAN's structures. ", "fs": 13.7, "depth_Å": 0.69, "nearest_atom": "W", "distance_Å": 1.02, "r²SCAN_force_eV_per_Å": 92.1, "the_projectile's_kinetic_energy_eV": 0.62, "potential_energy_eV": {"r²SCAN": 23.83, "r²SCAN+rVV10": 23.78, "PBEsol": 23.27, "RPBE": 24.31}, "the_methods'_spread": "1.04 eV, which is 4% of the impact's energy"}, "starting_structure": {"about": "36 atoms at and beneath the first contact, relaxed in r²SCAN. All places are in Cartesian Å, with x and y from the aim, and z from the host's top. The line of flight crosses x = y = 0 at z = 2.00.", "cell": [[0.0, 8.942, 0.0], [-8.942, -4.471, 0.0], [0.0, 0.0, 25.1]], "atoms": ["W 1.27 -0.08 0.00", "W -0.99 -1.76 0.00", "W -0.99 2.71 0.00", "W -3.20 -0.08 0.00", "W 3.48 -1.76 0.00", "W 3.48 2.71 0.00", "W 1.27 4.39 0.00", "W -3.20 4.39 0.00", "W -0.98 0.24 -1.50", "W 1.26 -2.08 -1.50", "W 1.26 2.40 -1.50", "W 3.49 0.24 -1.50", "W -3.21 -2.08 -1.50", "W -3.21 2.39 -1.50", "W -0.98 -4.23 -1.50", "W -5.45 0.24 -1.50", "W 1.26 0.19 -3.10", "W -0.97 -2.02 -3.10", "W -0.97 2.45 -3.10", "W -3.21 0.18 -3.10", "W 3.50 -2.02 -3.10", "W 3.50 2.45 -3.10", "W 1.26 -4.28 -3.10", "W -3.21 -4.29 -3.10", "W -0.97 0.20 -4.66", "W 1.27 -2.03 -4.66", "W 1.27 2.44 -4.66", "W 3.50 0.20 -4.66", "W -3.20 -2.03 -4.66", "W -3.20 2.44 -4.66", "W -0.97 -4.27 -4.66", "W -5.44 0.20 -4.66", "W 1.27 0.20 -6.27", "W -0.97 -2.03 -6.27", "W -0.97 2.44 -6.27", "W -3.20 0.20 -6.27"]}, "run_times": ["r²SCAN relaxation in VASP, 3 runs (64 atoms): 2,251 to 3,655 s each on 32 vCPUs (AMD EPYC).", "single points of a free atom or molecule in VASP, in several spin states (r²SCAN) (1 atoms): 33 s on 16 vCPUs (AMD EPYC).", "a leg of a r²SCAN trajectory in VASP (65 atoms): 8,897 s on 32 vCPUs (AMD EPYC).", "single points in VASP (r²SCAN, r²SCAN+rVV10, PBEsol, RPBE), 2 runs (64 to 65 atoms): 1,292 to 1,320 s each on 32 vCPUs (Intel Xeon).", "single points of a free atom or molecule in VASP, in several spin states (r²SCAN, r²SCAN+rVV10, PBEsol, RPBE) (1 atoms): 79 s on 16 vCPUs (AMD EPYC).", "r²SCAN single point in VASP, with Bader's charges by critic2 (64 atoms): 726 s on 32 vCPUs (Intel Xeon)."]}